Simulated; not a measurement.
{"formula": "AuIn2", "space_group": "Fm-3m", "property": "the elastic constants, and the bulk, shear and Young's moduli, in HSE06+D3", "method": {"name": "small strains in HSE06, starting from the crystal as relaxed in HSE06+D3", "program": "dft", "run_in": "HSE06+D3", "as_run": ["The DFT code strained the relaxed crystal in HSE06+D3. Its stresses are corrected for a coarse k-mesh by runs of r²SCAN+rVV10. r²SCAN has next to no gap there, so that correction is rough."], "in_general": "The crystal is relaxed in HSE06, with D3 dispersion if its ground state is in HSE06+D3 or has layers, chains or molecules, and strained slightly along each independent direction, in its magnetic order. Each cell's atoms are relaxed on a coarse k-mesh, and r²SCAN's change of stress on a fine one corrects for that, except in magnetic, correlated or nearly gapless insulators. The moduli are Hill's means at 0 K. The DFT code relaxes the crystal and each strained cell's atoms, and gives the stresses. Our own scripts combine them and fit the constants."}, "caution": "Some of these results are doubtful; see the notes after them.", "structure": {"cell": {"a": 6.453}, "sites": [["Au", "4a", 0, 0, 0], ["In", "8c", 0.25, 0.25, 0.25]], "relaxed_in": "HSE06+D3", "starting_structure": "a measured one from the Crystallography Open Database"}, "values": {"bulk_modulus_in_HSE06+D3_in_GPa": 84, "shear_modulus_in_HSE06+D3_in_GPa": 28, "Young's_modulus_in_HSE06+D3_in_GPa": 75}, "notes_on_the_results": {"notes": ["The DFT code strained the relaxed crystal in HSE06+D3. Its stresses are corrected for a coarse k-mesh by runs of r²SCAN+rVV10. r²SCAN has next to no gap there, so that correction is rough.", "Elastic constants in GPa (atoms relaxed under strains of about 2%): C₁₁ = 115, C₁₂ = 68.5, C₄₄ = 30.8.", "A polycrystal, by Hill's mean: bulk modulus 84.0 GPa, shear modulus 27.6 GPa, Young's modulus 74.6 GPa, Poisson's ratio 0.35.", "With 512 k-points on the coarse mesh in place of 343, the bulk and shear moduli are 85.0 and 27.6 GPa, and single strains' stiffnesses move by up to 2%.", "Held at the hybrid's lattice and not its own, and with its atoms relaxed, r²SCAN+rVV10 gives a bulk modulus of 94.7 GPa and a shear modulus of 25.5 GPa."], "on_the_method": {"caveats": ["With 512 k-points on the coarse mesh in place of 343, the bulk and shear moduli are 85.0 and 27.6 GPa, and single strains' stiffnesses move by up to 2%."]}}, "run_times": {"this_calculation": ["r²SCAN+rVV10 relaxation in a fixed cell for the elastic constants, 3 runs (3 atoms, 16×16×16 k-mesh): from 3 s (1 step) to 18 s (3 steps) on 16 vCPUs (AMD EPYC), summing to 38 s.", "HSE06+D3 relaxation in a fixed cell for the elastic constants, 2 runs (3 atoms, 7×7×7 k-mesh): 67 s (1 step) and 3.6 min (3 steps) on 16 vCPUs (AMD EPYC).", "r²SCAN+rVV10 single point for the elastic constants, 5 runs (3 atoms): from 4 s (8×8×8 k-mesh) to 18 s (16×16×16 k-mesh) on 4 vCPUs, summing to 40 s.", "r²SCAN+rVV10 single point for the elastic constants (3 atoms, 16×16×16 k-mesh): 7 s on 16 vCPUs (AMD EPYC).", "HSE06+D3 single point for the elastic constants, 2 runs (3 atoms, 8×8×8 k-mesh): 42 to 54 s each on 16 vCPUs.", "Together these used 1.9 vCPU-hours."]}}